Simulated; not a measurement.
{"formula": "YMgAgAu", "space_group": "F-43m", "property": "plasma frequency and Fermi velocity", "method": {"name": "r²SCAN", "program": "The DFT code and BoltzTraP2 26.3.1", "known_error": "In our tests on 28 metals, its plasma frequencies missed the measured ones by 13% in the median and were mostly too high, most of all in the magnets Fe and FeSn, at 1.7 and 2.6 times the measured."}, "notes": ["BoltzTraP2 interpolated the bands from 220 irreducible k-points. The sums over the Fermi surface are at 300 K, without spin–orbit coupling. The plasma frequency is Drude's, unscreened. All electrons are taken to have one mean free path λ, which isn't calculated. Correlations that make electrons heavier are left out."], "structure": {"cell": {"a": 6.919}, "sites": [["Y", "4a", 0, 0, 0], ["Mg", "4b", 0.5, 0.5, 0.5], ["Ag", "4c", 0.25, 0.25, 0.25], ["Au", "4d", 0.75, 0.75, 0.75]], "relaxed_in": "r²SCAN", "starting_structure": "a calculated one from the Alexandria database"}, "values": {"plasma_frequency_eV": 5.85, "rms_fermi_velocity_1e5_m_per_s": 7.06, "resistivity_times_mean_free_path_1e-16_ohm_m2": 10.6}, "ground_state": {"method": "r²SCAN", "program": "dft", "energy_above_hull_meV_per_atom": 19, "magnetic_order": "none"}, "notes_on_the_results": {"notes": ["On their own k-mesh, these sums have 0.54 states per eV and atom at the Fermi level."]}, "run_times": {"this_property": ["r²SCAN single point with band energies, 5 runs (4 atoms, 8×8×8 k-mesh): from 8 s (bands at 45 k-points) to 22 s (bands at 320 k-points) on 4 vCPUs (AMD EPYC), summing to 70 s.", "BoltzTraP2, band interpolation and Boltzmann transport, 3 runs (4 atoms, 4 bands): from 13 s (45 irreducible k-points) to 14 s (220 irreducible k-points) on 4 vCPUs (Intel Xeon), summing to 40 s.", "Together these used 7.3 vCPU-minutes."]}}